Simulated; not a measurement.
{"material": "amorphous SiO₂/largely crystalline HfO₂ with an oxide layer of 50% Eu and 50% Rb", "family": "dipole layers between amorphous silica and largely crystalline hafnia", "design": {"dopant": "Eu", "codopant": "Rb", "share": 50}, "added_cations_1e14_per_cm2": {"Eu": 3.63, "Rb": 3.63}, "method": "Learned potentials made this structure. NEP89 quenched the two films, and PET-MAD relaxed them, and then, with every mass set to 25 u, melted the middle of the stack at 5000 K, held it at 3200 K for 4.5 ps, cooled it to 1400 K in 9 ps and then to 100 K, and relaxed it. r²SCAN in VASP at 420 eV (PAW, Γ point, dipole correction) then relaxed it for up to 12 steps, towards 0.12 eV/Å. Atoms tagged 0 stayed where the potentials put them, and those tagged 2 moved as one body. A threshold shift is the vacuum step of a blank, which is the same stack with a layer of HfO₂, less this stack's. The learned potential is poor for open 4f shells, so it melted Y in place of Eu, and only the DFT relaxation tells the two apart. There Eu is trivalent, with its 4f electrons held in the core, so their levels are left out of the gap. Our DFT code has no PAW file of Eu, Gd or Yb with 4f in the core, so VASP calculated these cells. The undoped ones are our DFT code's.", "check_against_measurements": "This method missed its check: for six elements, differences between mean shifts were 0.32 V off, where 0.25 was allowed and predicting no change gives 0.44. That supports a large change's direction, and not its size. The other quantities are unchecked. No measured shift was compared for Eu. No measured shift was compared for Rb.", "limits": "There is no silicon channel, gate metal or fixed charge, and the layer was put at the interface by hand. The potentials have no explicit long-range electrostatics. PET-MAD's energies favour large dipoles more than r²SCAN's do, so it probably exaggerates differences between layers. The slab's free faces can set its gap. The melt's height is fixed by an assumed volume for each oxide, which the added thickness mostly repeats.", "note": "This is one small glass. Its step scatters from glass to glass by 0.6 to 1.2 V, depending on the layer, so only the mean of many is a prediction. A state's shares are of its weight inside VASP's PAW spheres, and another division would give other shares.", "zero_of_the_shifts": "The blank only adds HfO₂ to HfO₂, which should shift nothing, yet its vacuum step lies 0.26 ± 0.05 V from that of the stack with no layer, for an unknown cause. So the zero of these shifts is unsure by about that much, and those from the blank were mostly more negative than the measured ones.", "threshold_shift_of_all_cells_V": {"mean": -1.35, "standard_error": 0.097, "cells": 124, "mean_from_the_stack_with_no_layer": -1.085}, "r2SCAN": {"vacuum_step_hafnia_less_silica_eV": 1.298, "slab_gap_eV": 2.85, "highest_filled_state_shares": {"O": 0.92, "Si": 0.0, "Hf": 0.07, "Rb": 0.0, "Eu": 0.0}, "lowest_empty_state_shares": {"O": 0.5, "Si": 0.48, "Hf": 0.0, "Rb": 0.0, "Eu": 0.01}, "threshold_shift_V": -2.906, "largest_force_left_eV_per_angstrom": 0.15, "dopants": {"Eu": {"effective_coordination_number": 4.74, "oxygen_bond_angstrom": 2.258, "share_of_its_oxygens_on_Si": 0.44, "share_of_its_oxygens_on_Hf": 0.56}, "Rb": {"effective_coordination_number": 6.0, "oxygen_bond_angstrom": 2.82, "share_of_its_oxygens_on_Si": 0.44, "share_of_its_oxygens_on_Hf": 0.63}}, "Si_O_Si_bridges": 45, "oxygens_on_one_Si": 7, "O_O_bonds": 0}, "structure_from_the_learned_potentials": {"cell_angstrom": [10.5, 10.5, 29.0], "elements": "O O O Si O Si O Si O O O Si Si O Si O Si O O Si O O O Si Si O O O Si Si O Si O Si O Si O Si O Si O O Si O Si O O O O Si O O O O O O O O O O Si O Si O Si O O O O O Si O Hf Hf O Hf O O O O O O Hf O Hf Hf O Hf O Hf O O O O O Hf Hf Hf O O Hf O Hf O O O O Hf Hf O O O Hf O O O Hf O O Hf O O O Hf O O O O O O Hf O Hf O O O Hf O O Hf O O Hf O O O O O Rb O Eu O Rb O Eu Rb O Rb Eu Eu", "tags": "1110100110100011111010010000001110010101011001001011010100111100100011102221121221221211112211121112121211212121221211222122212121112122121212211111111111111111", "positions_angstrom": [[2.289, 5.568, 9.602], [3.863, 1.662, 11.496], [4.486, 0.084, 9.584], [3.048, 6.274, 8.351], [8.013, 6.645, 11.244], [3.704, 4.766, 5.885], [3.866, 1.414, 7.396], [4.487, 0.193, 11.188], [2.461, 7.195, 12.186], [5.513, 8.206, 5.271], [6.559, 8.052, 12.587], [8.765, 9.824, 6.204], [5.03, 0.634, 8.213], [2.208, 0.648, 5.447], [6.157, 5.406, 15.688], [5.981, 10.383, 11.692], [5.65, 7.251, 8.906], [8.256, 9.483, 10.982], [8.442, 1.472, 9.761], [8.962, 6.721, 6.395], [8.774, 6.432, 13.655], [8.94, 5.704, 7.674], [10.147, 10.12, 5.359], [2.22, 8.639, 11.548], [7.987, 1.631, 8.19], [7.657, 6.452, 5.424], [0.04, 3.918, 8.832], [5.44, 9.821, 7.321], [5.764, 9.775, 5.714], [8.961, 4.293, 8.471], [3.547, 9.541, 11.805], [6.762, 8.989, 11.278], [1.92, 0.85, 9.809], [3.611, 1.467, 5.796], [2.461, 5.691, 5.282], [7.318, 6.552, 12.943], [8.666, 0.412, 7.393], [0.46, 0.265, 12.952], [1.766, 6.825, 7.529], [1.241, 10.041, 9.11], [6.324, 6.992, 7.468], [7.988, 4.425, 9.782], [2.264, 1.804, 11.102], [6.371, 1.542, 8.263], [6.106, 6.777, 5.863], [0.18, 0.103, 14.504], [8.414, 3.063, 7.541], [5.112, 5.533, 5.46], [1.886, 8.75, 9.909], [1.471, 6.856, 5.92], [6.21, 8.433, 9.849], [10.214, 10.135, 9.603], [4.819, 0.511, 5.119], [0.191, 5.226, 11.116], [8.879, 8.308, 6.8], [5.82, 5.883, 9.765], [3.632, 4.993, 7.506], [3.628, 3.132, 5.473], [5.519, 6.092, 17.021], [2.517, 4.758, 13.684], [9.137, 0.285, 10.612], [6.452, 5.201, 12.217], [1.202, 9.896, 5.866], [1.726, 8.403, 5.386], [7.093, 5.443, 10.692], [1.096, 9.805, 7.47], [4.09, 7.516, 8.549], [7.354, 10.024, 5.387], [1.592, 1.397, 12.537], [1.917, 3.276, 10.649], [1.083, 4.515, 10.024], [10.402, 6.494, 5.653], [4.073, 9.391, 23.447], [9.33, 9.386, 23.459], [5.22, 0.638, 23.881], [6.039, 9.419, 19.02], [5.128, 4.372, 14.943], [0.294, 2.386, 22.063], [9.034, 8.046, 16.213], [5.545, 5.89, 22.062], [5.216, 4.14, 23.876], [7.901, 9.476, 18.45], [4.069, 5.887, 23.446], [8.076, 2.386, 21.876], [9.337, 9.283, 19.705], [1.411, 0.638, 22.345], [6.679, 4.213, 20.211], [3.958, 7.43, 17.168], [1.624, 4.279, 20.163], [9.278, 6.182, 15.741], [0.296, 9.388, 22.064], [8.071, 5.889, 21.875], [5.565, 0.778, 17.975], [2.644, 9.013, 16.824], [3.376, 6.66, 15.419], [1.406, 7.636, 22.341], [4.04, 0.086, 16.836], [6.029, 2.251, 19.362], [6.687, 7.576, 20.117], [2.78, 0.642, 23.82], [2.28, 2.349, 19.463], [10.473, 7.632, 23.874], [1.721, 5.411, 16.073], [5.215, 7.638, 23.878], [0.74, 7.129, 15.043], [7.865, 2.424, 18.564], [8.034, 0.638, 23.838], [7.889, 5.874, 19.872], [4.07, 2.387, 23.449], [5.358, 8.951, 16.969], [2.819, 5.884, 21.858], [4.06, 8.607, 19.107], [1.407, 4.136, 22.342], [2.825, 9.399, 21.859], [6.321, 0.516, 20.308], [5.551, 9.391, 22.067], [9.358, 2.495, 19.816], [0.069, 4.727, 14.916], [2.776, 4.139, 23.815], [9.328, 2.383, 23.459], [0.291, 5.885, 22.059], [1.725, 0.601, 20.342], [8.03, 7.638, 23.832], [6.661, 4.138, 22.358], [10.473, 4.135, 23.877], [4.184, 2.918, 19.161], [2.823, 2.386, 21.858], [9.482, 0.608, 20.328], [2.777, 7.64, 23.81], [9.471, 4.621, 19.798], [2.198, 9.424, 19.345], [9.44, 7.156, 19.638], [9.325, 5.884, 23.458], [0.428, 2.441, 18.664], [8.03, 4.137, 23.832], [8.08, 9.396, 21.876], [0.652, 5.907, 19.304], [10.477, 0.635, 23.879], [7.667, 4.969, 16.067], [6.665, 0.639, 22.362], [1.472, 7.647, 20.183], [5.55, 2.388, 22.068], [6.66, 7.639, 22.359], [0.011, 5.647, 17.361], [6.31, 6.511, 14.398], [0.935, 9.335, 12.281], [0.378, 9.374, 18.391], [2.411, 3.605, 16.368], [7.164, 9.617, 15.067], [2.377, 6.282, 17.906], [4.117, 6.129, 13.497], [2.738, 0.751, 18.161], [4.271, 5.557, 19.737], [9.692, 0.799, 12.034], [0.46, 9.003, 16.115], [9.627, 2.514, 16.234], [4.097, 0.972, 15.141], [9.904, 7.436, 9.608], [3.473, 2.97, 14.71], [0.608, 5.882, 13.128]]}, "structure_after_r2SCAN": {"cell_angstrom": [10.5, 10.5, 29.0], "elements": "O O O Si O Si O Si O O O Si Si O Si O Si O O Si O O O Si Si O O O Si Si O Si O Si O Si O Si O Si O O Si O Si O O O O Si O O O O O O O O O O Si O Si O Si O O O O O Si O Hf Hf O Hf O O O O O O Hf O Hf Hf O Hf O Hf O O O O O Hf Hf Hf O O Hf O Hf O O O O Hf Hf O O O Hf O O O Hf O O Hf O O O Hf O O O O O O Hf O Hf O O O Hf O O Hf O O Hf O O O O O Rb O Eu O Rb O Eu Rb O Rb Eu Eu", "tags": "1110100110100011111010010000001110010101011001001011010100111100100011102221121221221211112211121112121211212121221211222122212121112122121212211111111111111111", "positions_angstrom": [[2.299, 5.57, 9.591], [3.922, 1.742, 11.426], [4.499, 0.089, 9.581], [3.048, 6.274, 8.351], [7.998, 6.711, 11.141], [3.704, 4.766, 5.885], [3.866, 1.414, 7.396], [4.523, 0.248, 11.186], [2.518, 7.249, 12.105], [5.513, 8.206, 5.271], [6.589, 8.075, 12.548], [8.765, 9.824, 6.204], [5.03, 0.634, 8.213], [2.208, 0.648, 5.447], [6.238, 5.384, 15.602], [6.024, 10.426, 11.648], [5.65, 7.266, 8.911], [8.288, 9.516, 10.947], [8.441, 1.502, 9.751], [8.962, 6.721, 6.395], [8.856, 6.426, 13.525], [8.94, 5.704, 7.674], [10.147, 10.12, 5.359], [2.25, 8.706, 11.534], [7.987, 1.631, 8.19], [7.657, 6.452, 5.424], [0.04, 3.918, 8.832], [5.44, 9.821, 7.321], [5.764, 9.775, 5.714], [8.961, 4.293, 8.471], [3.558, 9.626, 11.802], [6.793, 9.018, 11.253], [1.97, 0.898, 9.762], [3.611, 1.467, 5.796], [2.461, 5.691, 5.282], [7.371, 6.586, 12.91], [8.666, 0.412, 7.393], [0.49, 0.337, 12.905], [1.766, 6.825, 7.529], [1.272, 10.085, 9.105], [6.324, 6.992, 7.468], [7.97, 4.42, 9.757], [2.315, 1.855, 11.062], [6.371, 1.542, 8.263], [6.106, 6.777, 5.863], [0.155, 0.226, 14.442], [8.414, 3.063, 7.541], [5.112, 5.533, 5.46], [1.914, 8.798, 9.894], [1.471, 6.856, 5.92], [6.217, 8.465, 9.822], [10.244, 10.205, 9.578], [4.819, 0.511, 5.119], [0.123, 5.286, 11.005], [8.879, 8.308, 6.8], [5.811, 5.89, 9.752], [3.632, 4.993, 7.506], [3.628, 3.132, 5.473], [5.535, 6.046, 16.905], [2.679, 4.604, 13.262], [9.16, 0.327, 10.595], [6.514, 5.216, 12.184], [1.202, 9.896, 5.866], [1.726, 8.403, 5.386], [7.109, 5.463, 10.662], [1.096, 9.805, 7.47], [4.09, 7.516, 8.549], [7.354, 10.024, 5.387], [1.652, 1.429, 12.486], [1.887, 3.296, 10.597], [1.068, 4.539, 9.995], [10.402, 6.494, 5.653], [4.029, 9.366, 23.153], [9.286, 9.361, 23.165], [5.176, 0.613, 23.587], [6.078, 9.355, 18.786], [5.288, 4.304, 14.822], [0.25, 2.361, 21.769], [9.059, 8.052, 16.042], [5.502, 5.865, 21.768], [5.172, 4.116, 23.582], [7.942, 9.461, 18.25], [4.025, 5.862, 23.152], [8.032, 2.361, 21.582], [9.355, 9.27, 19.531], [1.367, 0.613, 22.051], [6.654, 4.183, 19.92], [3.973, 7.409, 16.958], [1.581, 4.207, 19.874], [9.347, 6.213, 15.605], [0.253, 9.363, 21.77], [8.027, 5.864, 21.582], [5.622, 0.737, 17.674], [2.807, 8.917, 16.277], [3.391, 6.425, 15.28], [1.362, 7.612, 22.047], [4.088, 0.001, 16.592], [6.025, 2.199, 19.07], [6.648, 7.542, 19.83], [2.736, 0.618, 23.526], [2.248, 2.309, 19.093], [10.429, 7.607, 23.58], [1.719, 5.39, 16.071], [5.172, 7.613, 23.584], [0.781, 7.089, 14.98], [7.866, 2.382, 18.301], [7.99, 0.613, 23.544], [7.859, 5.832, 19.59], [4.027, 2.362, 23.155], [5.427, 8.866, 16.784], [2.775, 5.859, 21.564], [4.037, 8.61, 18.834], [1.363, 4.111, 22.048], [2.781, 9.374, 21.565], [6.283, 0.482, 20.027], [5.507, 9.366, 21.774], [9.359, 2.468, 19.544], [0.163, 4.686, 14.823], [2.732, 4.114, 23.521], [9.284, 2.358, 23.165], [0.247, 5.86, 21.765], [1.694, 0.649, 20.073], [7.987, 7.614, 23.538], [6.617, 4.114, 22.064], [10.429, 4.11, 23.583], [4.17, 2.83, 18.843], [2.779, 2.361, 21.564], [9.482, 0.6, 20.106], [2.733, 7.615, 23.516], [9.436, 4.588, 19.582], [2.247, 9.408, 19.305], [9.406, 7.138, 19.455], [9.281, 5.859, 23.164], [0.382, 2.386, 18.328], [7.986, 4.112, 23.538], [8.036, 9.371, 21.582], [0.604, 5.896, 19.18], [10.433, 0.61, 23.585], [7.759, 4.991, 15.987], [6.621, 0.614, 22.068], [1.45, 7.623, 19.981], [5.506, 2.363, 21.774], [6.616, 7.614, 22.065], [-0.011, 5.659, 17.253], [6.398, 6.517, 14.343], [0.954, 9.393, 12.255], [0.462, 9.325, 18.272], [2.482, 3.611, 16.303], [7.326, 9.884, 15.162], [2.363, 6.355, 17.776], [4.226, 6.077, 13.31], [2.734, 0.593, 17.902], [4.246, 5.446, 19.469], [9.733, 0.88, 11.984], [0.538, 9.06, 16.01], [9.46, 2.534, 15.971], [4.188, 0.905, 14.908], [9.932, 7.502, 9.602], [3.546, 2.954, 14.584], [0.74, 5.842, 13.043]]}, "run_times": ["melt and quench of 2 cells with the learned potential PET-MAD, 64 runs (160 atoms): 1,997 to 6,272 s each on 4 vCPUs (AMD EPYC, Intel Xeon).", "r²SCAN relaxation in VASP, 124 runs (160 atoms): 859 to 5,820 s each on 16 vCPUs (AMD EPYC, Intel Xeon).", "HSE06 single point in VASP, 4 runs (160 atoms): 1,174 to 1,704 s each on 16 vCPUs (AMD EPYC).", "r²SCAN relaxation in VASP, with no result as it passed its time limit: 24,004 s on 16 vCPUs (AMD EPYC)."]}